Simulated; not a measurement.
{"formula": "V3S", "space_group": "P4_2/nbc", "property": "dilute substitutional solute", "of": {"solute": "In"}, "method": {"name": "r²SCAN supercell, relaxed in a fixed cell and corrected for its strain", "program": "dft", "known_error": "In pure non-magnetic metals, plain r²SCAN missed 22 measured heats of solution by 0.13 eV on average and up to 0.5, 32 changes of volume by 0.6 Å³ and up to 3.8, with transition metals' the worst, and 18 bindings with a vacancy by 0.07 eV and up to 0.2, and all three heats at saturation were 0.3 to 0.7 eV too high; no compound was checked."}, "notes": ["One atom of In took the place of one of S or V in a supercell of 96 atoms that repeats every 9.3 Å, and the atoms were relaxed in the fixed cell. Each of four unlike sites was calculated.", "An element's sites are numbered in the order in which the structure lists them."], "structure": {"origin_choice": 2, "cell": {"a": 9.277, "c": 4.624}, "sites": [["V", "8h", 0.6026, 0.25, 0], ["V", "8j", 0.0471, 0.0471, 0.25], ["V", "8j", 0.6603, 0.6603, 0.25], ["S", "8i", 0.541, 0.25, 0.5]], "relaxed_in": "r²SCAN", "starting_structure": "a calculated one from the Materials Project"}, "values": {"replaces": "S", "heat_of_solution_from_its_element_eV": 1.78, "chemical_potential_of_the_replaced_atom_for_that_heat_from_its_element_eV": -2.64, "heat_of_solution_at_saturation_eV": 1.93, "change_of_volume_Å3_per_solute_atom": 13.5}, "ground_state": {"method": "r²SCAN", "program": "dft", "energy_above_hull_meV_per_atom": 32, "magnetic_order": "none"}, "notes_on_the_results": {"notes": ["Its heat of solution on S is 1.78 eV, counted from tetragonal In (space group I4/mmm). By these energies the host lies above a mixture of other phases, and so can't grow in equilibrium. The conditions that those would set stand in for its growth, with a chemical potential, counted from the element at 0 K, of −2.64 eV for S. The heat would be 2.34 eV on V2, 2.44 eV on V3 and 3.66 eV on V1. At saturation the heat on S is 1.93 eV, with chemical potentials, counted from the elements at 0 K, of −0.15 eV for In and −2.64 eV for S, in equilibrium with elemental V, solid VS from the Materials Project and solid V₂In₅ (structure by analogy). That heat depends on how stable solid V₂In₅ really is, for which only a predicted structure was used. The higher the heat at saturation, the less dissolves. The host lies 32 meV per atom above its competing phases of other formulas, and is taken as level with them for the chemical potentials, which is a convention: setting them by the host and some of those phases could move a heat by many times that much.", "With the In on S, relaxing moves the nearest atoms: 8 V by 0.18 Å outwards on average. The In ends 0.07 Å off the site, and as nearest neighbours has 10 V at 2.54 to 2.96 Å. By the cell's stress and the host's bulk modulus, each atom of In would swell the crystal by 13.5 Å³, or 108% of a mean atom's volume. For the fixed cell's strain, 0.07 eV has been taken off its energy there. For a large misfit, larger cells changed the heats by up to 0.2 eV in our three tests, and may change them by more. This state has no moments, and no run started with one on the solute.", "On V2 the In would change the volume by +8.9 Å³, and has 4 S at 2.62 to 3.09 Å and 11 V at 2.69 to 3.03 Å. On V3 it would change the volume by +9.3 Å³, and has 12 V at 2.56 to 2.93 Å and 2 S at 2.62 Å. On V1 it would change the volume by +11.9 Å³, and has 4 S at 2.59 to 2.67 Å and 11 V at 2.70 to 3.09 Å.", "No site between the atoms was calculated. Each cell was relaxed again after the In had been pushed 0.3 Å off its place, so that no symmetry could hold it. That gained no more than 0.02 eV. A lower form may still have been missed. Zero-point motion and the entropy of vibrations are left out."]}, "run_times": {"this_property": ["Choice of a supercell: 3 s on 16 vCPUs (AMD EPYC).", "r²SCAN single point (32 atoms, 450 k-points): 31 s on 16 vCPUs (AMD EPYC).", "r²SCAN single point, 10 runs: from 27 s (32 atoms, 450 k-points) to 5.9 min (96 atoms, 150 k-points) on 16 vCPUs (AMD EPYC), summing to 35 min.", "r²SCAN relaxation in a fixed cell, 12 runs (96 atoms, 18 k-points): from 81 s (4 steps) to 3.2 min (6 steps) on 16 vCPUs (AMD EPYC), summing to 26 min.", "Together these used 16 vCPU-hours.", "Its runs, timed or not, include those on the perfect crystal, but not any shared ones behind its elements' energies and its competing phases."]}}